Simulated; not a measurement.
{"formula": "Ca2PtPuO6", "space_group": "C2/m", "property": "relaxed structure and formation energy", "method": {"name": "r²SCAN", "program": "dft", "known_error": "On compounds of Pa to Cm in our tests, with or without rVV10, it missed over 50 measured formation enthalpies by 0.07 to 0.08 eV per atom and 147 volumes by 2.2% on average."}, "notes": ["A learned potential took the relaxation's first steps, and DFT finished it. No distortion of lower symmetry was looked for, except any that an order of spins or orbitals brings, so the crystal may be unstable against one.", "The values with spin–orbit coupling rest on a further run, with no atom moved and the spins started along c. All the others leave it out. With Pa to Cm we haven't tested the coupling's effect on the formation energy against measurement, and it can differ much between functionals and between programs.", "The hull is built from a list of measured and predicted phases of these elements, in the same method. Most of those were relaxed by a learned potential and then loosely by DFT, which in a few left the potential's cell as it was.", "In our tests the cohesive energies of 22 transition metals missed by 0.4 eV per atom on average, and a compound carries its elements' errors in proportion.", "In our tests the cohesive energies of Th to Cm missed by up to 1 eV per atom.", "The density takes Pu's mass number as 244.", "A label such as O1 counts that element's sites, in the structure's order.", "The formation energy is relative to fcc Ca, fcc Pt, distorted δ-Pu (not its usual form, antiferromagnetic in r²SCAN, unlike the real metal) and O₂ molecules.", "Our list of phases has no other structure of this formula, so none was compared.", "A partly filled 5f shell has several states in r²SCAN, and a calculation can end in one that is up to 0.1 eV per atom above the lowest, with another gap and another ranking of the magnetic orders.", "The moments on plutonium are the spins alone, without the orbital moment, which opposes the spin and is usually as large or larger. The real moments on plutonium, and their order, may be quite different, or they may vanish.", "Plutonium has no stable isotope, so this crystal is radioactive.", "Its gap is called direct or indirect in the zone of the magnetic cell, which is twice as large as the crystal's primitive cell and folds its bands. r²SCAN puts the filled 5f levels of plutonium too high and the empty ones too low, so the real gap may be much wider than r²SCAN's, as it was by 1.5 to 2 eV in our tests of three dioxides.", "With spin–orbit coupling a gap in r²SCAN is usually too narrow, so it needn't be nearer the real one than the gap without.", "r²SCAN can choose the wrong magnetic order, or give one to a crystal that really has none."], "caution": "Some of these results are doubtful; see the notes after them.", "structure": {"cell": {"a": 10.929, "b": 5.576, "c": 5.076, "beta": 114.41}, "sites": [["Ca", "4i", 0.2385, 0, 0.695], ["Pt", "2a", 0, 0, 0], ["Pu", "2d", 0, 0.5, 0.5], ["O", "4i", 0.328, 0, 0.1869], ["O", "8j", 0.0907, 0.2399, 0.3142]], "relaxed_in": "r²SCAN", "before_relaxation": {"source": "a calculated one from the Alexandria database", "space_group": "C2/m", "cell": {"a": 11.142, "b": 5.611, "c": 5.179, "beta": 115.7}, "sites": [["Ca", "4i", 0.242, 0, 0.695], ["Pt", "2a", 0, 0, 0], ["Pu", "2d", 0, 0.5, 0.5], ["O", "4i", 0.3268, 0, 0.1826], ["O", "8j", 0.0896, 0.2402, 0.3183]]}}, "values": {"formation_energy_eV_per_atom": -2.556, "energy_above_hull_meV_per_atom": 69, "cohesive_energy_eV_per_atom": 5.57, "band_gap_eV": 0.68, "gap_is_direct": false, "least_direct_gap_eV": 0.78, "density_g_per_cm3": 7.25, "volume_Å3_per_atom": 14.08, "magnetic_order": "antiferromagnetic", "kind_of_order_is_decided_in_this_method": false, "net_moment_μB_per_formula_unit": 0.0, "formation_energy_with_spin_orbit_eV_per_atom": -2.601, "band_gap_with_spin_orbit_eV": 0.54, "dimensions_of_bonding": 3, "is_polar": false, "nearest_neighbours_Å": {"Pu–O": 1.9, "Pt–O": 2.0, "Ca–O": 2.27}, "neighbours": {"Ca": "7 O (5 at 2.27 to 2.38 and 2 at 3.00 Å) [1 more O at 3.11 Å]", "Pt": "4 O at 2.00 Å [PtO₄ square, angles 84 to 96°]", "Pu": "6 O (2 at 1.90 and 4 at 2.18 Å, the nearest two 180° apart) [PuO₆ octahedron, uneven bonds, angles 83 to 97°]", "O1": "1 Pu at 1.90 Å and 3 Ca (1 at 2.27 and 2 at 3.00 Å)", "O2": "1 Pt at 2.00 Å, 1 Pu at 2.18 Å and 2 Ca at 2.36 and 2.38 Å"}, "shortest_distances_of_other_pairs_Å": {"Ca–Pu": 3.39, "Ca–Pt": 3.41, "Ca–Ca": 3.49, "Pt–Pu": 3.77}, "lowest_mixture_of_other_formulas": [{"formula": "Ca2Pu2O7", "space_group": "P-1", "share_of_atoms": 0.55, "formation_energy_eV_per_atom": -3.253, "structure_is_by_analogy": true}, {"formula": "CaPtO3", "space_group": "Cmcm", "share_of_atoms": 0.25, "formation_energy_eV_per_atom": -1.793, "structure_is_from": "the Materials Project"}, {"formula": "Ca2PtO4", "space_group": "Pbam", "share_of_atoms": 0.175, "formation_energy_eV_per_atom": -2.213, "structure_is_from": "OQMD"}, {"formula": "Pt", "share_of_atoms": 0.025}], "energy_above_that_mixture_meV_per_atom": 69}, "notes_on_the_results": {"notes": ["Through its 7 O, Ca shares edges with 4 Ca, 1 Pt and 3 Pu, and corners with 2 Ca, 2 Pt and 1 Pu. Through its 4 O, Pt shares edges with 2 Ca, and corners with 4 Ca and 4 Pu. Through its 6 O, Pu shares edges with 6 Ca, and corners with 2 Ca and 4 Pt.", "The magnetic order is undecided, since the lowest states are too close to rank with confidence.", "The gap depends on the order: in r²SCAN and on the same k-points, another state, with a net moment of 2.0 μB per formula unit, has a gap that is 0.29 eV narrower.", "Spin–orbit coupling changes the gap by at most a third, and on average narrows the direct gaps by under a third of the least one, so the bands are taken not to be inverted by it."]}, "run_times": {"relaxation_and_ground_state": ["The learned potential PET-OMat, first guess at the structure, which DFT may not use (10 atoms): 9 s on 4 vCPUs (AMD EPYC).", "r²SCAN single point, 6 runs (10 atoms): from 15 s (96 k-points, light settings) to 63 s (120 k-points, spin-polarised, light settings) on 4 vCPUs (Intel Xeon), summing to 4.2 min.", "r²SCAN single point, 14 runs (spin-polarised): from 8 s (20 atoms, 48 k-points, light settings) to 1.8 min (20 atoms, 147 k-points) on 16 vCPUs, summing to 10 min.", "r²SCAN relaxation (10 atoms, 147 k-points, spin-polarised, 7 steps): 60 s on 16 vCPUs (AMD EPYC).", "r²SCAN single point with band energies, 4 runs (20 atoms, spin-polarised): from 29 s (60 k-points, bands at 12 k-points) to 80 s (147 k-points, bands at 37 k-points) on 16 vCPUs (Intel Xeon), summing to 4.2 min.", "r²SCAN+SOC single point with band energies, 2 runs (20 atoms, 60 k-points): 4.5 min (bands at 12 k-points) and 4.8 min (with a search for the band edges over many further k-points) on 16 vCPUs.", "Together these used 6.9 vCPU-hours."]}}